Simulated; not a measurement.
{"formula": "Pd8In2Sb", "space_group": "C2/m", "property": "orbital make-up of the electronic states", "method": {"name": "r²SCAN, with Löwdin's projections of the states", "program": "our DFT code", "known_error": "In our tests on 61 crystals, our DFT code and VASP agreed within 0.05 eV on a centre and 1 point on a share nine times in ten, but another choice of orbitals often changes a share by 10 to 60% of itself, and typically moves a centre by 0.1 eV, or by 0.3 for an early metal's d and 0.7 for a metal's p."}, "notes": ["Our DFT code projects the states on free atoms' orbitals, made orthogonal by Löwdin's method, and our own script averages over energy, so counts and shares are approximate.", "A shell's centre is the mean energy of the middle 80% of its filled states, over all its element's atoms, and its marks are the means around their 10% and 90% points. Its count includes its share of the bonds, so a formally empty shell has one too.", "Energies are from the Fermi level, and states are counted down to −12 eV, or −17 for In 5s, In 5p, Sb 5s and Sb 5p. A shell may have gaps between its marks, so its centre is a mean and needn't be a level. Weight in a distant band can pull a mark far out, and the centre too.", "Densities of states are of both spins, and are converged to about 5%, except beside narrow peaks and in dips. Those at the Fermi level are averaged over about 0.1 eV, so beside a steep edge they take in its tail.", "The rest of the states lies in shells that aren't named, such as most elements' outer s, or in no orbital, as between the atoms. Most metals' empty p shells aren't projected on, so their neighbours' counts and shares take in part of that weight.", "These states are calculated without spin–orbit coupling, which would split In 5p and Sb 5p."], "structure": {"cell": {"a": 14.427, "b": 4.214, "c": 6.096, "beta": 103.83}, "sites": [["Pd", "4i", 0.0919, 0, 0.4515], ["Pd", "4i", 0.1718, 0, 0.9183], ["Pd", "4i", 0.3449, 0, 0.7918], ["Pd", "4i", 0.4655, 0, 0.2579], ["In", "4i", 0.2871, 0, 0.3392], ["Sb", "2a", 0, 0, 0]], "relaxed_in": "r²SCAN", "starting_structure": "a calculated one from the Alexandria database"}, "values": {"filled_shells": {"Pd 4d": {"electrons_per_atom": 9.4, "centre_eV": -2.78, "lower_mark_eV": -4.6, "upper_mark_eV": -1.1}, "In 5s": {"electrons_per_atom": 1.1, "centre_eV": -6.4, "lower_mark_eV": -8.3, "upper_mark_eV": -1.9}, "In 5p": {"electrons_per_atom": 2.0, "centre_eV": -3.66, "lower_mark_eV": -6.5, "upper_mark_eV": -0.7}, "Sb 5s": {"electrons_per_atom": 1.5, "centre_eV": -10.32, "lower_mark_eV": -11.2, "upper_mark_eV": -3.1}, "Sb 5p": {"electrons_per_atom": 3.1, "centre_eV": -4.6, "lower_mark_eV": -6.0, "upper_mark_eV": -0.9}}, "states_at_the_fermi_level_per_eV_per_atom": 0.42, "mean_states_per_eV_per_atom_in_ranges_from_the_fermi_level": {"−1.5 to 0 eV": 0.91, "−0.3 to 0 eV": 0.46, "0 to 0.3 eV": 0.4, "0 to 1.5 eV": 0.34}, "shares_at_the_fermi_level_percent": {"Pd 4d": 54, "In 5p": 16, "Sb 5p": 10, "In 5s": 4, "Sb 5s": 2, "the rest": 14}, "states_at_the_fermi_level_per_eV_per_atom_of_its_element": {"Pd 4d": 0.31, "In 5s": 0.091, "In 5p": 0.36, "Sb 5s": 0.088, "Sb 5p": 0.48}}, "ground_state": {"method": "r²SCAN", "program": "our DFT code", "energy_above_hull_meV_per_atom": 58, "magnetic_order": "none"}, "notes_on_the_results": {"notes": ["Within 1.5 eV of the Fermi level the density of states, per eV and atom and averaged over about 0.1 eV, is highest (1.68) at −1.30 eV. Within 1.5 eV of the Fermi level it is lowest (0.28) at the upper end of that range."]}, "run_times": {"this_property": ["Our DFT code, r²SCAN single point with density of states (11 atoms, 486 k-points, 2,816-point k-mesh for the density of states): 66 s on 16 vCPUs (AMD EPYC)."]}}